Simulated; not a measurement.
{"formula": "La2AgAl4Si3", "space_group": "P-4m2", "property": "orbital make-up of the electronic states", "method": {"name": "r²SCAN, with Löwdin's projections of the states", "program": "our DFT code", "known_error": "In our tests on 61 crystals, our DFT code and VASP agreed within 0.05 eV on a centre and 1 point on a share nine times in ten, but another choice of orbitals often changes a share by 10 to 60% of itself, and typically moves a centre by 0.1 eV, or by 0.3 for an early metal's d and 0.7 for a metal's p."}, "notes": ["Our DFT code projects the states on free atoms' orbitals, made orthogonal by Löwdin's method, and our own script averages over energy, so counts and shares are approximate.", "A shell's centre is the mean energy of the middle 80% of its filled states, over all its element's atoms, and its marks are the means around their 10% and 90% points. Its count includes its share of the bonds, so a formally empty shell has one too.", "Energies are from the Fermi level, and states are counted down to −12 eV, or −17 for La 5d, Al 3p and Si 3p. A shell may have gaps between its marks, so its centre is a mean and needn't be a level. Weight in a distant band can pull a mark far out, and the centre too.", "Densities of states are of both spins, and are converged to about 5%, except beside narrow peaks and in dips. Those at the Fermi level are averaged over about 0.1 eV, so beside a steep edge they take in its tail.", "The rest of the states lies in shells that aren't named, such as most elements' outer s, or in no orbital, as between the atoms. Most metals' empty p shells aren't projected on, so their neighbours' counts and shares take in part of that weight.", "The d shell of La is wide enough to take in part of the neighbours' states, so its weight in the filled states and at the Fermi level can be too high.", "The f shell of La is empty in the free atom, so its count is mixed in from other states, and its weight in the filled states and at the Fermi level depends much on the projection."], "values": {"filled_shells": {"La 5d": {"electrons_per_atom": 2.4, "centre_eV": -2.63, "lower_mark_eV": -7.5, "upper_mark_eV": -0.3}, "La 4f": {"electrons_per_atom": 0.2, "centre_eV": -1.57, "lower_mark_eV": -5.3, "upper_mark_eV": -0.1}, "Ag 4d": {"electrons_per_atom": 9.7, "centre_eV": -6.03, "lower_mark_eV": -6.9, "upper_mark_eV": -4.7}, "Al 3p": {"electrons_per_atom": 2.0, "centre_eV": -4.27, "lower_mark_eV": -9.6, "upper_mark_eV": -0.9}, "Si 3p": {"electrons_per_atom": 2.9, "centre_eV": -3.97, "lower_mark_eV": -6.9, "upper_mark_eV": -1.6}}, "states_at_the_fermi_level_per_eV_per_atom": 0.37, "mean_states_per_eV_per_atom_in_ranges_from_the_fermi_level": {"−1.5 to 0 eV": 0.34, "−0.3 to 0 eV": 0.51, "0 to 0.3 eV": 0.5, "0 to 1.5 eV": 0.64}, "shares_at_the_fermi_level_percent": {"La 5d": 32, "Al 3p": 21, "Si 3p": 13, "La 4f": 7, "Ag 4d": 2, "the rest": 25}, "states_at_the_fermi_level_per_eV_per_atom_of_its_element": {"La 5d": 0.6, "La 4f": 0.14, "Ag 4d": 0.059, "Al 3p": 0.2, "Si 3p": 0.16}}, "structure": {"cell": {"a": 4.271, "c": 10.898}, "sites": [["La", "2g", 0, 0.5, 0.2486], ["Ag", "1a", 0, 0, 0], ["Al", "1c", 0.5, 0.5, 0.5], ["Al", "1d", 0, 0, 0.5], ["Al", "2g", 0, 0.5, 0.868], ["Si", "1b", 0.5, 0.5, 0], ["Si", "2g", 0, 0.5, 0.6341]], "relaxed_in": "r²SCAN", "starting_structure": "a calculated one from the Alexandria database"}, "ground_state": {"method": "r²SCAN", "program": "our DFT code", "energy_above_hull_meV_per_atom": 113, "magnetic_order": "none"}, "notes_on_the_results": {"notes": ["Within 1.5 eV of the Fermi level the density of states, per eV and atom and averaged over about 0.1 eV, is highest (0.84) at +1.30 eV. Within 1.5 eV of the Fermi level it is lowest (0.20) at −1.25 eV."]}, "run_times": {"this_property": ["Our DFT code, r²SCAN single point with density of states (10 atoms, 256 k-points, 1,350-point k-mesh for the density of states): 13 s on 16 vCPUs (AMD EPYC)."]}}